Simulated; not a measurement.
{"formula": "Cs2AgAuCl6", "space_group": "I4/mmm", "property": "lattice thermal conductivity", "of": {"temperature_K": 300}, "method": {"name": "the phonons' Boltzmann equation with three-phonon, four-phonon and isotope scattering, and wave-like tunnelling between branches, on forces from r²SCAN+rVV10", "program": "The DFT code, phono3py 4.13 and FourPhonon 1.3, with our own scripts for the force constants", "known_error": "In our test of r²SCAN near 300 K on 7 crystals with such strongly damped phonons, it was typically a factor of 1.4 from the measured value, and mostly too low."}, "notes": ["The conductivity is a mean over directions, for the perfect lattice as it is at 0 K, whether or not that survives to this temperature.", "The force constants were fitted to the forces in 82 randomly displaced supercells, with Born charges found by perturbation theory with r²SCAN.", "The strongest bonds set the cubic forces' share, which says little of a loosely held atom.", "The carriers' medians are weighted by the heat that each mode carries, and that of the free path needn't be the product of the other two. These medians follow whichever modes still carry the heat, so more scattering can raise them.", "Branches are counted from the lowest at each wavevector.", "The phonons' mesh has 810 wavevectors, and a listed mode's share of the heat is that of all its equivalent wavevectors together. The modes nearest Γ also stand for the longer waves that the mesh misses, so their shares, and those of the lowest frequencies, depend on the mesh. The four-phonon rates are sampled at random, so the lifetime and share of a mode that is scattered mostly that way can be far off.", "Tunnelling between branches is in the conductivity, and is left out of the shares of the heat and of the medians.", "An element's sites are numbered in the order in which the structure lists them.", "Wavevectors q are in the reciprocal axes of the conventional cell.", "The values leave out spin–orbit coupling.", "The remaining notes are on the crystal's structure and ground state.", "r²SCAN+rVV10 puts Cu's and Ag's filled d levels too high, so such a compound's gap is typically 1 to 2 eV too narrow, and can close."], "caution": "Some of these results are doubtful; see the notes after them.", "structure": {"cell": {"a": 7.199, "c": 10.977}, "sites": [["Cs", "4d", 0, 0.5, 0.25], ["Ag", "2a", 0, 0, 0], ["Au", "2b", 0, 0, 0.5], ["Cl", "4e", 0, 0, 0.2188], ["Cl", "8h", 0.2698, 0.2698, 0]], "relaxed_in": "r²SCAN+rVV10", "starting_structure": "a measured one from the Crystallography Open Database"}, "values": {"conductivity_W_per_m_K": 0.52, "conductivity_by_axis_W_per_m_K": {"a": 0.56, "b": 0.56, "c": 0.44}, "isotopically_pure_conductivity_W_per_m_K": 0.52, "conductivity_in_100_nm_grains_W_per_m_K": 0.46, "conductivity_by_axis_within_one_100_nm_grain_W_per_m_K": {"a": 0.5, "b": 0.5, "c": 0.39}, "frequency_below_which_heat_is_carried_in_100_nm_grains_cm-1": {"50%": 31, "90%": 80}, "percent_of_heat_by_the_lowest_three_branches_in_100_nm_grains": 75, "lattice_thermal_diffusivity_mm2_per_s": 0.37, "isochoric_heat_capacity_MJ_per_m3_K": 1.4, "heat_carriers": {"median_free_path_nm": 8.5, "median_speed_km_per_s": 1.5, "median_lifetime_ps": 4.8, "percent_of_heat_capacity_that_carries_half_the_heat": 0.98}, "frequency_below_which_heat_is_carried_cm-1": {"50%": 28, "90%": 70}, "percent_of_heat_by_frequency_cm-1": {"0 to 20": 27, "20 to 40": 48, "40 to 60": 14, "60 to 80": 3, "80 to 100": 3, "100 to 120": 1, "120 to 140": 0, "140 to 160": 0, "over 160": 5}, "percent_of_heat_by_branch": {"1": 22, "2": 28, "3": 28, "4": 2, "5": 2, "6": 2, "7 to 30": 16}, "modes_that_carry_the_most_heat": [{"branch": 3, "at": "q = (1/9, 0, 0)", "equivalent_wavevectors": 4, "frequency_cm-1": 16, "speed_km_per_s": 3.0, "lifetime_ps": 17, "percent_of_heat": 4.5}, {"branch": 2, "at": "q = (1/9, 0, 0)", "equivalent_wavevectors": 4, "frequency_cm-1": 10, "speed_km_per_s": 1.9, "lifetime_ps": 38, "percent_of_heat": 3.9}, {"branch": 3, "at": "q = (1/9, 0, 1/5)", "equivalent_wavevectors": 8, "frequency_cm-1": 22, "speed_km_per_s": 2.6, "lifetime_ps": 9.6, "percent_of_heat": 3.7}, {"branch": 3, "at": "q = (0, 0, 1/5)", "equivalent_wavevectors": 2, "frequency_cm-1": 18, "speed_km_per_s": 2.9, "lifetime_ps": 22, "percent_of_heat": 3.3}, {"branch": 2, "at": "q = (1/9, 0, 1/5)", "equivalent_wavevectors": 8, "frequency_cm-1": 15, "speed_km_per_s": 1.8, "lifetime_ps": 14, "percent_of_heat": 2.6}, {"branch": 3, "at": "q = (1/9, 1/9, 1/5)", "equivalent_wavevectors": 8, "frequency_cm-1": 27, "speed_km_per_s": 2.8, "lifetime_ps": 6.7, "percent_of_heat": 2.5}, {"branch": 3, "at": "q = (1/9, 1/9, 0)", "equivalent_wavevectors": 4, "frequency_cm-1": 24, "speed_km_per_s": 3.1, "lifetime_ps": 9.7, "percent_of_heat": 2.4}, {"branch": 2, "at": "q = (1/9, 1/9, 1/5)", "equivalent_wavevectors": 8, "frequency_cm-1": 18, "speed_km_per_s": 1.8, "lifetime_ps": 12, "percent_of_heat": 1.9}], "heat_capacity_weighted_anharmonic_linewidth_percent_of_frequency": 7.9, "that_linewidth_without_four_phonon_scattering_percent": 4.6, "cubic_forces_at_classical_thermal_displacements_percent_of_harmonic": 24, "four_phonon_percent_of_heat_carrying_phonons_scattering": 22, "tunnelling_percent_of_conductivity": 20}, "ground_state": {"method": "r²SCAN+rVV10", "program": "dft", "energy_above_hull_meV_per_atom": 0, "magnetic_order": "none"}, "notes_on_the_results": {"notes": ["The conductivity would be 31% higher without four-phonon scattering, and unchanged in the relaxation-time approximation.", "Our own correction for the longest sound waves, which phono3py's mesh samples poorly, gives 10% of the conductivity.", "The grains' walls are taken to scatter every phonon. The conductivity in grains includes 0.10 W/(m K) of tunnelling, which was calculated again with the walls' scattering added to the modes' widths. The values by axis within one grain include tunnelling.", "Tunnelling isn't calculated again for the mean values without four-phonon scattering and with one isotope of each element, but is held at 0.10 W/(m K).", "By the fitted force constants, the lowest optical mode at Γ is 46 cm⁻¹, moving the atoms mostly along c, with 99% of its kinetic energy on Cs; and the lowest mode of the waves that double the cell, at the zone-boundary point q = (0, 0, 1), is 34 cm⁻¹, moving the atoms mostly perpendicular to c, with 38% of its kinetic energy on Au, 30% on Cl (25% on Cl2) and 27% on Ag. Under 40 cm⁻¹ the fit can be off by tens of cm⁻¹, and can hide a weak instability. A mode can be low because its atoms are heavy, so these shares needn't show which atom is held most loosely.", "At 300 K its phonons are strongly damped. Heat then also shifts their frequencies, which is left out, and can change the value by a third or more.", "A separate calculation of its harmonic spectrum, by frozen waves, found no imaginary mode at its own wavevectors.", "The remaining notes are on the crystal's structure and ground state.", "Its volume ends 5% smaller than in the measured structure from which it began, which is beyond the usual error.", "Learned potentials relaxed some other structures of this formula and put them higher, and DFT didn't calculate them, so one may still be lower."]}, "run_times": {"this_property": ["Drawing of randomly displaced supercells: 1 s on 4 vCPUs (Intel Xeon).", "r²SCAN+rVV10 single point, 86 runs: from 11 s (30 atoms, 24 k-points) to 1.8 min (50 atoms, 50 k-points) on 16 vCPUs, summing to 42 min.", "r²SCAN DFPT permittivity and Born charges with their ground state (10 atoms, 128 k-points, 432-point k-mesh for the density and further k-points of its own for the field's response): 51 s on 16 vCPUs (AMD EPYC).", "phono3py and FourPhonon, phonon Boltzmann transport with three-phonon scattering and randomly sampled four-phonon processes, after a fit of force constants to given forces (10 atoms, 810 three-phonon q-points): 2.7 min on 16 vCPUs (AMD EPYC).", "Together these used 12 vCPU-hours."]}}